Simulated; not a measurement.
{"material": "amorphous SiO₂/largely crystalline HfO₂ with an oxide layer of 75% Sn and 25% Tm", "family": "dipole layers between amorphous silica and largely crystalline hafnia", "design": {"dopant": "Sn", "codopant": "Tm", "share": 25}, "added_cations_1e14_per_cm2": {"Sn": 5.44, "Tm": 1.81}, "method": "Learned potentials made this structure. NEP89 quenched the two films, and PET-MAD relaxed them, and then, with every mass set to 25 u, melted the middle of the stack at 5000 K, held it at 3200 K for 4.5 ps, cooled it to 1400 K in 9 ps and then to 100 K, and relaxed it. r²SCAN in our DFT code at 500 eV (PAW, Γ point, dipole correction) then relaxed it for up to 12 steps, towards 0.12 eV/Å. Atoms tagged 0 stayed where the potentials put them, and those tagged 2 moved as one body. The undoped stacks' and crystalline oxides' values were calculated beforehand in our DFT code, with the same PAW files. A threshold shift is the vacuum step of a blank, which is the same stack with a layer of HfO₂, less this stack's. The learned potential is poor for open 4f shells, so it melted Lu in place of Tm, and only the DFT relaxation tells the two apart. There Tm is trivalent, with its 4f electrons held in the core, so their levels are left out of the gap.", "check_against_measurements": "This method missed its check: for six elements, differences between mean shifts were 0.32 V off, where 0.25 was allowed and predicting no change gives 0.44. That supports a large change's direction, and not its size. The other quantities are unchecked. No measured shift was compared for Sn. No measured shift was compared for Tm.", "limits": "There is no silicon channel, gate metal or fixed charge, and the layer was put at the interface by hand. The potentials have no explicit long-range electrostatics. PET-MAD's energies favour large dipoles more than r²SCAN's do, so it probably exaggerates differences between layers. The slab's free faces can set its gap. The melt's height is fixed by an assumed volume for each oxide, which the added thickness mostly repeats.", "note": "This is one small glass. Its step scatters from glass to glass by 0.6 to 1.2 V, depending on the layer, so only the mean of many is a prediction. A state's shares are as our DFT code divides it among the atoms, and another division would give other shares.", "caution": "Some of these results are doubtful; see the notes after them.", "zero_of_the_shifts": "The blank only adds HfO₂ to HfO₂, which should shift nothing, yet its vacuum step lies 0.26 ± 0.05 V from that of the stack with no layer, for an unknown cause. So the zero of these shifts is unsure by about that much, and those from the blank were mostly more negative than the measured ones. This layer's mean shift is negative from the blank and positive from the stack with no layer, so the calculation doesn't show which way it moves a threshold.", "threshold_shift_of_all_cells_V": {"mean": -0.07, "standard_error": 0.075, "cells": 117, "mean_from_the_stack_with_no_layer": 0.19}, "r2SCAN": {"vacuum_step_hafnia_less_silica_eV": -0.764, "slab_gap_eV": 1.012, "highest_filled_state_shares": {"Si": 0.0, "O": 0.95, "Hf": 0.05, "Sn": 0.0, "Tm": 0.0}, "lowest_empty_state_shares": {"Si": 0.01, "O": 0.54, "Hf": 0.02, "Sn": 0.42, "Tm": 0.01}, "threshold_shift_V": -0.71, "largest_force_left_eV_per_angstrom": 1.028, "dopants": {"Sn": {"effective_coordination_number": 4.59, "oxygen_bond_angstrom": 2.014, "share_of_its_oxygens_on_Si": 0.29, "share_of_its_oxygens_on_Hf": 0.62}, "Tm": {"effective_coordination_number": 4.49, "oxygen_bond_angstrom": 2.162, "share_of_its_oxygens_on_Si": 0.11, "share_of_its_oxygens_on_Hf": 0.67}}, "Si_O_Si_bridges": 43, "oxygens_on_one_Si": 10, "O_O_bonds": 0}, "structure_from_the_learned_potentials": {"cell_angstrom": [10.5, 10.5, 29.0], "elements": "Si Si O O O O O Si O O Si O O O Si O O O Si O O Si Si O O O O Si O O O O Si O Si O Si O Si O O O O O Si O Si Si Si O O Si Si O O O O O O Si O O O O O Si O Si Si O Si O O O O Hf O Hf Hf Hf O O O O O O Hf Hf Hf O O O Hf Hf Hf O O O O O Hf O O O O Hf Hf O O Hf O Hf O O O Hf Hf O O O Hf Hf O O Hf O Hf Hf O Hf O Hf O O O O O O O O O O O O Sn O O O Sn Sn O O Sn O O O O O Tm O O O Sn O Sn Tm O", "tags": "00011101010000001100100100011011000111101101111110000000010110110001011022212212211211211212211211212222111122221212121212111122212211111111222211111111111111111111111", "positions_angstrom": [[7.484, 8.54, 5.998], [7.099, 0.85, 5.987], [1.597, 6.34, 5.656], [5.6, 0.558, 11.785], [5.246, 9.101, 18.213], [9.762, 8.262, 10.439], [4.735, 9.194, 8.665], [2.07, 8.141, 11.289], [6.748, 2.186, 5.12], [0.06, 0.585, 10.749], [2.865, 2.581, 6.123], [6.34, 3.605, 7.231], [8.898, 7.745, 6.045], [1.711, 3.65, 5.686], [1.023, 4.974, 6.298], [5.766, 0.5, 6.886], [5.361, 3.277, 11.104], [7.84, 4.481, 11.808], [5.43, 6.338, 5.762], [4.28, 2.982, 5.483], [7.536, 2.178, 10.664], [6.027, 9.98, 8.137], [9.657, 0.68, 7.817], [9.989, 3.149, 11.15], [5.428, 6.012, 7.377], [2.886, 7.628, 7.613], [1.308, 4.886, 7.9], [3.984, 4.206, 11.125], [1.38, 6.868, 10.454], [9.919, 5.189, 6.106], [6.59, 0.297, 9.349], [10.097, 5.154, 12.901], [6.574, 5.019, 8.014], [10.076, 2.051, 8.611], [5.82, 3.424, 5.69], [1.61, 2.747, 9.815], [6.907, 0.68, 10.863], [4.507, 5.612, 11.632], [3.779, 1.217, 15.841], [6.456, 7.503, 5.332], [3.228, 3.217, 12.168], [9.631, 5.605, 10.251], [7.07, 8.876, 7.546], [3.395, 7.807, 12.127], [6.905, 3.659, 10.797], [6.683, 4.666, 9.55], [9.458, 4.631, 11.551], [4.524, 6.821, 12.724], [9.498, 9.854, 10.406], [3.097, 2.569, 7.723], [2.08, 8.963, 5.527], [1.762, 10.338, 6.357], [2.645, 7.499, 6.008], [8.332, 1.097, 7.007], [2.472, 10.2, 7.801], [7.482, 9.965, 5.186], [10.321, 6.966, 8.056], [2.532, 9.025, 10.003], [4.007, 6.961, 5.319], [10.412, 6.927, 9.738], [6.002, 7.508, 12.651], [2.395, 1.121, 5.602], [9.278, 10.012, 8.814], [3.409, 4.445, 9.62], [0.201, 0.15, 6.686], [9.241, 6.435, 6.935], [7.943, 5.784, 7.626], [0.164, 2.108, 10.136], [3.154, 8.936, 8.535], [1.096, 8.867, 12.327], [2.299, 3.695, 8.702], [5.884, 4.93, 5.034], [5.619, 4.22, 21.949], [5.621, 7.721, 21.943], [8.146, 0.727, 22.144], [0.082, 4.142, 19.873], [8.143, 7.725, 22.14], [4.362, 0.72, 23.527], [5.968, 9.92, 16.538], [9.612, 4.223, 23.539], [2.892, 7.717, 22.134], [6.172, 6.421, 17.901], [6.846, 2.417, 20.28], [0.372, 0.733, 21.945], [3.73, 7.949, 19.751], [9.035, 7.735, 13.765], [4.364, 4.218, 23.532], [0.343, 0.897, 19.751], [6.135, 0.62, 19.697], [5.652, 2.472, 23.906], [9.527, 5.731, 16.787], [0.368, 4.221, 21.956], [9.612, 7.724, 23.528], [9.232, 3.548, 17.232], [6.492, 4.158, 19.307], [3.213, 2.466, 23.961], [1.56, 9.533, 20.33], [1.791, 2.658, 20.157], [0.404, 9.475, 23.89], [9.06, 7.278, 19.067], [1.78, 9.471, 22.422], [0.37, 7.719, 21.945], [2.896, 0.724, 22.136], [3.213, 9.468, 23.948], [8.765, 4.446, 19.063], [3.044, 9.422, 18.518], [6.715, 3.05, 15.514], [3.039, 2.392, 16.649], [8.462, 5.978, 23.96], [9.616, 0.724, 23.53], [5.623, 0.731, 21.947], [1.776, 2.471, 22.435], [5.404, 4.418, 15.698], [5.652, 9.472, 23.894], [0.675, 6.697, 15.136], [7.028, 5.973, 22.432], [9.383, 5.81, 14.651], [8.144, 4.224, 22.152], [1.886, 0.674, 18.417], [3.214, 5.973, 23.958], [5.623, 7.684, 19.731], [7.031, 9.475, 22.431], [0.717, 4.15, 17.92], [8.654, 3.95, 15.215], [9.064, 0.064, 17.226], [9.772, 2.412, 20.426], [4.361, 7.718, 23.522], [1.776, 5.968, 22.434], [8.465, 9.474, 23.958], [0.264, 7.944, 19.753], [0.402, 5.975, 23.906], [7.028, 2.474, 22.437], [4.625, 3.633, 18.948], [4.123, 6.297, 14.164], [6.75, 9.336, 20.35], [7.105, 10.056, 14.553], [6.606, 5.945, 20.334], [5.508, 8.199, 15.528], [3.496, 1.18, 14.241], [9.749, 9.855, 19.044], [8.464, 2.473, 23.966], [5.652, 5.972, 23.899], [0.404, 2.47, 23.909], [2.892, 4.22, 22.15], [4.664, 1.968, 12.852], [7.12, 0.498, 17.98], [4.226, 0.734, 19.268], [6.351, 2.57, 13.614], [8.804, 0.795, 14.083], [4.948, 6.282, 16.007], [7.86, 8.838, 16.843], [1.026, 6.038, 20.135], [3.119, 2.357, 18.65], [1.392, 8.14, 18.061], [3.684, 10.216, 16.526], [8.303, 1.584, 15.948], [5.431, 1.402, 16.015], [8.152, 10.184, 11.286], [0.413, 8.579, 14.247], [9.944, 1.754, 17.936], [3.35, 6.396, 17.049], [10.071, 10.072, 15.5], [7.083, 8.112, 14.167], [7.19, 3.479, 17.514], [8.051, 6.934, 17.415], [1.363, 6.156, 17.155], [7.46, 6.466, 15.349]]}, "structure_after_r2SCAN": {"cell_angstrom": [10.5, 10.5, 29.0], "elements": "Si Si O O O O O Si O O Si O O O Si O O O Si O O Si Si O O O O Si O O O O Si O Si O Si O Si O O O O O Si O Si Si Si O O Si Si O O O O O O Si O O O O O Si O Si Si O Si O O O O Hf O Hf Hf Hf O O O O O O Hf Hf Hf O O O Hf Hf Hf O O O O O Hf O O O O Hf Hf O O Hf O Hf O O O Hf Hf O O O Hf Hf O O Hf O Hf Hf O Hf O Hf O O O O O O O O O O O O Sn O O O Sn Sn O O Sn O O O O O Tm O O O Sn O Sn Tm O", "tags": "00011101010000001100100100011011000111101101111110000000010110110001011022212212211211211212211211212222111122221212121212111122212211111111222211111111111111111111111", "positions_angstrom": [[7.484, 8.54, 5.998], [7.099, 0.85, 5.987], [1.597, 6.34, 5.656], [5.65, 0.52, 11.699], [5.103, 9.119, 18.223], [9.72, 8.269, 10.452], [4.735, 9.194, 8.665], [2.074, 8.137, 11.239], [6.748, 2.186, 5.12], [0.15, 0.601, 10.75], [2.865, 2.581, 6.123], [6.34, 3.605, 7.231], [8.898, 7.745, 6.045], [1.711, 3.65, 5.686], [1.023, 4.974, 6.298], [5.766, 0.5, 6.886], [5.43, 3.462, 11.46], [7.885, 4.512, 11.826], [5.43, 6.338, 5.762], [4.28, 2.982, 5.483], [7.453, 2.261, 10.566], [6.027, 9.98, 8.137], [9.657, 0.68, 7.817], [9.974, 3.121, 11.186], [5.428, 6.012, 7.377], [2.886, 7.628, 7.613], [1.308, 4.886, 7.9], [3.843, 4.032, 11.222], [1.379, 6.877, 10.414], [9.919, 5.189, 6.106], [6.704, 0.203, 9.352], [10.115, 5.13, 12.957], [6.574, 5.019, 8.014], [10.076, 2.051, 8.611], [5.82, 3.424, 5.69], [1.584, 2.813, 9.81], [6.967, 0.732, 10.808], [3.853, 5.405, 12.038], [3.729, 1.3, 15.887], [6.456, 7.503, 5.332], [3.182, 2.744, 11.992], [9.66, 5.599, 10.277], [7.07, 8.876, 7.546], [3.435, 7.87, 12.038], [6.896, 3.758, 10.826], [6.571, 4.714, 9.576], [9.504, 4.631, 11.58], [4.206, 6.738, 12.902], [9.577, 9.883, 10.442], [3.097, 2.569, 7.723], [2.08, 8.963, 5.527], [1.762, 10.338, 6.357], [2.645, 7.499, 6.008], [8.332, 1.097, 7.007], [2.472, 10.2, 7.801], [7.482, 9.965, 5.186], [10.321, 6.966, 8.056], [2.497, 9.06, 9.984], [4.007, 6.961, 5.319], [10.399, 6.936, 9.732], [5.811, 7.056, 12.829], [2.395, 1.121, 5.602], [9.294, 10.044, 8.866], [3.495, 4.339, 9.652], [0.201, 0.15, 6.686], [9.241, 6.435, 6.935], [7.943, 5.784, 7.626], [0.175, 2.127, 10.13], [3.154, 8.936, 8.535], [1.057, 8.827, 12.268], [2.322, 3.707, 8.693], [5.884, 4.93, 5.034], [5.542, 4.376, 21.98], [5.545, 7.877, 21.973], [8.07, 0.883, 22.174], [-0.108, 4.285, 19.962], [8.067, 7.881, 22.171], [4.286, 0.876, 23.557], [5.789, 9.892, 16.599], [9.536, 4.379, 23.569], [2.816, 7.873, 22.164], [6.027, 6.367, 17.91], [6.747, 2.581, 20.289], [0.295, 0.889, 21.976], [3.601, 8.072, 19.808], [8.835, 7.635, 13.722], [4.287, 4.374, 23.563], [0.243, 1.046, 19.774], [6.006, 0.801, 19.796], [5.576, 2.628, 23.937], [9.433, 5.745, 16.836], [0.291, 4.377, 21.986], [9.536, 7.88, 23.558], [9.141, 3.651, 17.336], [6.344, 4.335, 19.366], [3.136, 2.622, 23.992], [1.457, 9.692, 20.335], [1.67, 2.798, 20.201], [0.327, 9.631, 23.92], [8.924, 7.47, 18.977], [1.704, 9.627, 22.453], [0.294, 7.875, 21.975], [2.82, 0.88, 22.167], [3.137, 9.624, 23.978], [8.58, 4.609, 19.083], [2.895, 9.557, 18.613], [6.614, 3.15, 15.62], [2.992, 2.5, 16.643], [8.386, 6.135, 23.991], [9.539, 0.881, 23.56], [5.546, 0.887, 21.978], [1.7, 2.627, 22.466], [5.271, 4.479, 15.33], [5.575, 9.628, 23.925], [0.484, 6.84, 15.231], [6.952, 6.129, 22.462], [9.343, 5.789, 14.702], [8.067, 4.38, 22.183], [1.762, 0.839, 18.41], [3.137, 6.13, 23.988], [5.499, 7.818, 19.821], [6.954, 9.631, 22.461], [0.571, 4.151, 18.032], [8.598, 3.878, 15.298], [8.844, 0.109, 17.294], [9.618, 2.527, 20.34], [4.284, 7.874, 23.552], [1.699, 6.124, 22.465], [8.388, 9.63, 23.989], [0.098, 8.132, 19.784], [0.326, 6.131, 23.937], [6.952, 2.631, 22.468], [4.498, 3.752, 18.96], [3.618, 6.604, 14.376], [6.608, 9.491, 20.374], [6.618, 9.859, 14.293], [6.507, 6.106, 20.361], [5.409, 8.081, 15.671], [3.536, 1.205, 14.268], [9.613, 9.998, 19.074], [8.388, 2.629, 23.996], [5.575, 6.128, 23.929], [0.328, 2.626, 23.94], [2.816, 4.376, 22.18], [4.739, 1.809, 12.85], [7.013, 0.454, 18.05], [4.128, 0.87, 19.258], [6.669, 2.177, 13.644], [8.014, 0.685, 14.109], [4.65, 6.216, 16.074], [7.785, 8.852, 16.655], [0.82, 6.221, 19.91], [2.981, 2.504, 18.662], [1.276, 8.33, 18.083], [3.593, 10.298, 16.548], [7.929, 1.437, 15.934], [5.369, 1.466, 16.055], [8.268, 10.368, 11.41], [0.205, 8.607, 14.118], [9.781, 1.781, 17.799], [3.165, 6.144, 17.246], [9.645, 10.316, 14.918], [6.886, 7.88, 14.24], [7.026, 3.561, 17.503], [7.89, 6.935, 17.415], [1.152, 6.239, 17.388], [7.421, 6.341, 15.425]]}, "notes_on_the_results": {"known_limit": "Where our DFT code holds a lanthanide's 4f shell in the core, it uses pslibrary's PAW files with an added f projector. That projector was set by agreement with VASP, so a repeat in VASP isn't wholly independent. "}, "run_times": ["melt and quench of 2 cells with the learned potential PET-MAD, 64 runs (167 atoms): 2,134 to 5,450 s each on 4 vCPUs (AMD EPYC, Intel Xeon).", "r²SCAN relaxation in our DFT code, 127 runs (167 atoms): 148 to 1,973 s each on 16 vCPUs (AMD EPYC, Intel Xeon).", "HSE06 single point in our DFT code, 4 runs (167 atoms): 492 to 807 s each on 16 vCPUs (AMD EPYC)."]}